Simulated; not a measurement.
{"title": "Diffusion of Ge through TaC, by C vacancies", "series": ["Ge in conducting carbides, on a non-metal's site", "Guests in TaC, on the C site"], "method": "Plane-wave PAW DFT in our DFT code, in a neutral periodic cell of the ideal crystal, of fixed size, at 0 K, with no zero-point energy or spin–orbit coupling. The learned potential PET-OMat-S 1.0 proposed starting structures, and gives none of the values. r²SCAN relaxed them with quicker settings: a 2×2×2 k-mesh, a smearing of 0.2 eV, coarser grids, larger cores for a host's late metals, and plane waves that fade out around 390 eV. r²SCAN's energies are single points at those structures, on a 5×5×5 mesh (interpolated from a coarser one) with that cutoff at 390 eV and a search for lower electronic and magnetic states, and are extrapolated from a smearing of 0.1 eV to none. PBEsol, RPBE and optB86b-vdW gave single points on the coarse mesh, with spin only where r²SCAN has moments and with those structures stretched to each one's own lattice, and take r²SCAN's correction for the mesh. Tantalum has 13 valence electrons.", "search": "The potential found 11 forms and tried 146 paths between them. r²SCAN then made 11 relaxations, screened the saddles that could matter by single points, and made 2 climbing-image elastic bands, from bent starts. No saddle's vibrations were calculated. The search allows one vacancy, within 5.7 Å of the guest, and at most one host atom on a wrong site, so it leaves out clusters of vacancies. This is diffusion through the perfect lattice, while in a real film grain boundaries are often much faster.", "definitions": "The migration barrier is the highest saddle of the lowest path found on which the guest can travel without end, over the defect's lowest form. The pair has to travel as a whole, so the vacancy must also get round the guest, or leave it and come back. A binding energy is positive where the two attract. The activation energies are the highest saddle over the lone guest on its site, with and without the cost of making the vacancy, and hold at low temperature while few guests are paired. But where a vacancy costs less than the binding energy, most guests on these sites are paired in equilibrium, so the one with equilibrium vacancies counts from the pair, and equals the migration barrier. Clusters aren't allowed for. A guest that prefers another sort of site has to pay that difference too. A removed host atom goes to a reservoir at either of two limits. Each is where the host meets that pure element (body-centred cubic Ta; diamond) or, if that comes first, where the other element's vacancies cost nothing. Each method has its own limits, which are named as in r²SCAN. These are outer bounds, which ignore antisites, the host's other compounds and any that the guest would form. A relaxation volume is by how much the defect would swell a free crystal, and directions are on the conventional cell's three axes.", "known_errors": "Against measurements, the main method's activation energies with equilibrium vacancies, taken at a pure element's chemical potential or midway between the two and not at these records' narrower limits, were 51% off on average (2.25 eV, and at worst 101% too high, for Mo in MoSi₂) for 10 cases in TiC, ZrC, NbC, NiAl, MoSi₂, TiSi₂, CoSi₂ and TiN, and 9 were too high. That misses our mark for the values. The other functionals erred alike. The cell's size and the search's limits explain a part. The rest, which wasn't tested, is probably that real samples are off stoichiometry, and diffuse by clusters of defects or along boundaries. So diffusion in a real film may be many decades faster. The barrier wasn't checked apart from the other terms. In tests, a final mesh 1.6 times as dense moved 9 barriers by 0.01 eV on average (0.4% of their size, and 0.03 eV at most), and 21 vacancies' formation energies by 0.03 eV on average (1.4% of their size, and 0.13 eV at most). Cells of twice the size moved 14 barriers by 0.09 eV on average (3.0% of their size, and 0.39 eV at most), and 12 vacancies' formation energies by 0.07 eV on average (2.3% of their size, and 0.29 eV at most). VASP in our DFT code's place moved 7 barriers by 0.01 eV on average (0.3% of their size, and 0.02 eV at most), and 4 vacancies' formation energies by 0.01 eV on average (0.3% of their size, and 0.02 eV at most). The search can miss a lower path or form. Of 53 routes that a test searched again, twice as hard and with other potentials, 4 ended with a saddle or a resting form over 0.1 eV lower, and 2 with one that much higher, by up to 23% of the barrier. Binding energies are less sure in proportion. The denser mesh moved 7 of them by 0.03 eV on average (9% of their size, and 0.06 eV at most), and the larger cells moved 10 by 0.04 eV (10%, and 0.14 eV at most).", "host": {"name": "TaC", "structure": "rock salt", "space_group": "Fm-3m (225)", "r²SCAN lattice constants, Å": [4.462, 4.462, 4.462], "r²SCAN bulk modulus, GPa": 336, "supercell": "128 sites, at least 12.62 Å from their images", "formation energy, eV per atom": {"r²SCAN": -0.74, "PBEsol": -0.68, "RPBE": -0.65, "optB86b-vdW": -0.7}, "r²SCAN mean Bader charges, e": {"Ta": 2.01, "C": -2.01}, "r²SCAN chemical potentials, in eV from the pure elements'": {"Ta-rich (where C vacancies cost nothing)": {"Ta": -0.85, "C": -0.63}, "C-rich": {"Ta": -1.48, "C": 0.0}}}, "values": {"migration barrier, eV": {"r²SCAN": 3.85, "PBEsol": 3.77, "RPBE": 3.58, "optB86b-vdW": 3.77}, "vacancy's formation energy, eV": {"against pure C": {"r²SCAN": 0.63, "PBEsol": 0.43, "RPBE": 0.42, "optB86b-vdW": 0.6}, "Ta-rich (where C vacancies cost nothing)": {"r²SCAN": 0.0, "PBEsol": 0.0, "RPBE": 0.0, "optB86b-vdW": 0.0}, "C-rich": {"r²SCAN": 0.63, "PBEsol": 0.43, "RPBE": 0.42, "optB86b-vdW": 0.6}}, "activation energy with equilibrium vacancies, eV": {"Ta-rich (where C vacancies cost nothing)": {"r²SCAN": 3.85, "PBEsol": 3.77, "RPBE": 3.58, "optB86b-vdW": 3.77}, "C-rich": {"r²SCAN": 4.36, "PBEsol": 4.09, "RPBE": 3.88, "optB86b-vdW": 4.22}}, "binding energy of the lowest pair, eV": {"r²SCAN": 0.12, "PBEsol": 0.11, "RPBE": 0.11, "optB86b-vdW": 0.15}, "activation energy at a fixed concentration of vacancies, eV": {"r²SCAN": 3.73, "PBEsol": 3.66, "RPBE": 3.47, "optB86b-vdW": 3.62}, "r²SCAN binding energy of a pair 5.46 Å apart, eV": 0.03, "the path's highest hop that moves the guest": {"in which": "the guest moves 3.04 Å", "its top over the lowest pair, eV": {"r²SCAN": 3.85, "PBEsol": 3.77, "RPBE": 3.58, "optB86b-vdW": 3.77}}, "directions": "That barrier is for travel in all three dimensions.", "agreement": "r²SCAN, PBEsol, RPBE and optB86b-vdW put the migration barrier from 3.58 to 3.85 eV, a spread of 7% of r²SCAN's value."}, "rates": {"about": "Each is log₁₀ of a rate in s⁻¹, as ν exp(−E/kT) with that functional's energy. ν is 5.1 THz, the frequency in a sine-shaped well of the limiting hop's r²SCAN height, length and mass. That leaves out the entropy and the number of equivalent hops, which can add two or more decades, and an error of 0.1 eV is 0.75 decades at 400 °C.", "one pair's passages over the highest saddle": {"100 °C": {"r²SCAN": -39.3, "PBEsol": -38.2, "RPBE": -35.6, "optB86b-vdW": -38.3}, "400 °C": {"r²SCAN": -16.1, "PBEsol": -15.5, "RPBE": -14.1, "optB86b-vdW": -15.6}, "800 °C": {"r²SCAN": -5.4, "PBEsol": -5.0, "RPBE": -4.1, "optB86b-vdW": -5.0}}}, "the lowest form, in r²SCAN": {"form": "The guest is on a site of C, 0.05 Å from its centre. Empty site: C (4.4 Å from the guest).", "guest's nearest atoms' distances, Å": {"Ta": [2.41, 2.43, 2.43, 2.43, 2.43, 2.46], "C": [3.13, 3.13, 3.13, 3.14]}, "guest's Bader charge, e": -1.14, "guest's Bader volume, Å³": 15.9, "guest's moment, μB": 0.0, "relaxation volume, Å³": 10.1, "atoms around the guest (x y z from it, Å)": "Ta 2.41 0.00 0.00; Ta -0.05 -0.01 2.43; Ta -0.05 2.43 -0.01; Ta -0.04 0.00 -2.43; Ta -0.04 -2.43 0.01; Ta -2.46 0.00 0.00; C 2.19 2.24 0.00; C 2.19 0.00 2.24; C 2.19 0.00 -2.24; C 2.19 -2.24 0.00; C -0.05 2.24 2.24; C -0.05 -2.24 -2.24; C -0.05 2.24 -2.24; C -0.05 -2.24 2.24; C -2.28 -2.25 0.00; C -2.28 0.00 -2.25; C -2.29 2.25 0.00; C -2.29 0.00 2.25"}, "the highest saddle, in r²SCAN": {"on a hop in which": "the guest moves 3.04 Å", "guest's nearest atoms' distances, Å": {"Ta": [2.21, 2.21, 2.71, 2.72, 2.78, 2.79], "C": [2.74, 2.74, 2.84, 2.84]}, "guest's Bader charge, e": -0.84, "guest's Bader volume, Å³": 17.0, "guest's moment, μB": 0.0, "relaxation volume, Å³": 15.3, "atoms around the guest (x y z from it, Å)": "Ta -0.09 -1.56 1.56; Ta -0.09 1.56 -1.56; Ta 2.21 1.11 1.11; Ta 2.22 -1.11 -1.11; C 2.17 1.18 -1.18; C 2.17 -1.18 1.18; Ta -2.31 1.10 1.10; Ta -2.30 -1.11 -1.11; C -2.30 -1.18 1.18; C -2.30 1.18 -1.18"}, "path": {"about": "Energies here are r²SCAN's with the quicker settings, over form A, which is the lowest with the final ones. These hops can be repeated without end, and each round advances the guest by 1.58 Å along [1 -1 0] on average.", "forms": {"A": {"energy, eV": 0.0, "form": "The guest is on a site of C, 0.05 Å from its centre. Empty site: C (4.4 Å from the guest)."}, "B": {"energy, eV": 0.06, "form": "The guest is on a site of C, 0.06 Å from its centre. Empty site: C (3.1 Å from the guest)."}, "C": {"energy, eV": 2.94, "form": "The guest is on a site of C, 0.05 Å from its centre. Empty or shared sites: C (3.1 Å from the guest), C (3.1 Å from the guest). An atom of C lies off the sites, 1.88 Å from the guest."}}, "hops": [{"from": "B", "to": "C", "in which": "an atom of C moves 1.88 Å", "top, eV": 3.13}, {"from": "C", "to": "B", "in which": "an atom of C moves 1.88 Å", "top, eV": 3.13}, {"from": "B", "to": "B", "in which": "the guest moves 3.04 Å", "top, eV": 3.67}]}, "run_times": ["r²SCAN relaxation of the perfect supercell, in our DFT code (128 atoms): 65 s on 16 vCPUs (AMD EPYC).", "r²SCAN single points at the full cutoff, on the fine mesh with a search for lower electronic states, and on the coarse mesh, in our DFT code, 6 runs (127 to 128 atoms): 602 to 1,676 s each on 16 vCPUs (AMD EPYC, Intel Xeon).", "single points in PBEsol, RPBE, optB86b-vdW, in our DFT code, 3 runs (127 to 128 atoms): 100 to 130 s each on 8 vCPUs (AMD EPYC).", "relaxations of a reference crystal or molecule in each functional, in our DFT code, 8 runs (1 to 8 atoms): 4 to 17 s each on 8 vCPUs (AMD EPYC).", "a search for forms and paths with the learned potential PET-OMat-S 1.0, which only proposes structures (127 atoms): 2,575 s on 8 vCPUs (AMD EPYC).", "a stretch of the search for the lowest path, which is many r²SCAN relaxations and elastic bands, in our DFT code (127 atoms): 891 s on 16 vCPUs (AMD EPYC).", "r²SCAN single points at the full cutoff, on the fine mesh with a search for lower electronic states, and on the coarse mesh, in our DFT code (127 atoms): 28 s on one H100.", "single points in PBEsol, RPBE, optB86b-vdW, in our DFT code (127 atoms): 24 s on one H100.", "a search for single sites' forms with the learned potential PET-OMat-S 1.0, which only proposes structures, 2 runs (127 to 128 atoms): 141 to 240 s each on 4 vCPUs (AMD EPYC, Intel Xeon).", "r²SCAN relaxations of one site, in our DFT code, 2 runs (127 to 128 atoms): 63 to 851 s each on 8 vCPUs (AMD EPYC, Intel Xeon)."]}